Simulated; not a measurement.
{"formula": "Sr3(PO4)2", "space_group": "R-3m", "property": "point defect", "of": {"defect": "S on O's site", "site": ["O", "6c", 0, 0, 0.3294]}, "method": {"name": "DD-RSH-CAM supercell at one k-point, with the atoms held where r²SCAN left them after a search in PBEsol, and corrected for its size", "program": "VASP 6.6.1, with our DFT code for the band gap and the permittivities, and pydefect 0.10.1 for the correction", "known_error": "This sort of defect wasn't checked systematically, but donors' levels deeper than 0.1 eV were 0.4 eV from measured ones on average, and anion vacancies' 0.2 eV."}, "notes": ["An electron that might trap itself beside it wasn't sought. Only the nearest neighbours are listed, so longer bonds may be left out.", "In our tests on nine oxides of Zn, Cd or main-group metals, DD-RSH-CAM's gap was always wider than the measured one, by 0.7 eV on average. So this gap may be too wide, and levels may lie nearer one edge or both than is given.", "The remaining notes are on the crystal's structure and ground state.", "The gap in r²SCAN is typically 20 to 30% too narrow, by our tests."], "caution": "Some of these results are doubtful; see the notes after them.", "values": {"host_band_gap_eV": 9.58, "stable_charges": [2, 0, -2], "transition_levels": [{"charges": "+2/0", "above_valence_band_eV": 3.08, "below_conduction_band_eV": 6.5}, {"charges": "0/-2", "above_valence_band_eV": 7.93, "below_conduction_band_eV": 1.65}]}, "structure": {"cell": {"a": 5.391, "c": 19.821}, "sites": [["Sr", "3a", 0, 0, 0], ["Sr", "6c", 0, 0, 0.2066], ["P", "6c", 0, 0, 0.4067], ["O", "6c", 0, 0, 0.3294], ["O", "18h", 0.156, 0.844, 0.5668]], "relaxed_in": "r²SCAN", "starting_structure": "a measured one from the Crystallography Open Database"}, "ground_state": {"method": "r²SCAN", "program": "our DFT code", "energy_above_hull_meV_per_atom": 0, "magnetic_order": "none"}, "notes_on_the_results": {"notes": ["Charges from +2 to −2 were calculated, in a supercell of 78 atoms whose images lie 10.6 Å apart. There, at one mean-value k-point, away from Γ, VASP relaxed 18 defect structures with PBEsol, and then, with r²SCAN, the best at each charge that the defect held. A relaxation stops, often at its first step in the second functional, once it is predicted to gain under 4 meV more in the first or 8 meV in the second, and that gain is counted. One that runs out of steps may have up to 50 meV left. The size correction (after Kumagai and Oba) uses a static permittivity of 8.3 to 19.8 by axis. Of two sites it is on the one that is lowest at a charge of 0, by 0.28 eV in PBEsol. Its other charges were started only there, and on another site its levels may differ.", "VASP then ran DD-RSH-CAM on five of the defect's structures and on the perfect cell, with the atoms held. Those are the states that were stable in r²SCAN or might become so, and the hybrid hasn't tested any other charge. The valence-band top is the perfect cell's highest level, moved by r²SCAN's step from its k-point to the true top, and the gap of 9.6 eV is DD-RSH-CAM's by our DFT code. DD-RSH-CAM's share of exact exchange falls from 100% at short range to 34% at long range, which is the inverse of the crystal's electronic permittivity, and is half way between at 0.3 Å.", "As the Fermi level rises through the gap, the defect's charge goes from +2 to 0, then −2. (+2/0) lies 3.08 eV above the valence-band top and 6.50 eV below the conduction-band bottom. It takes more than one electron at once (negative U), and there the charge +1 lies 0.35 eV higher. (0/−2) lies 7.93 eV above the valence-band top and 1.65 eV below the conduction-band bottom. It takes more than one electron at once (negative U), and there the charge −1 lies 0.95 eV higher.", "Counting from the valence-band top, the study from r²SCAN's energies, in HSE06's gap of 7.4 eV, has (+2/0) at 1.57 eV; (0/−2) at 6.30 eV. That puts (+2/0) 5.87 eV and (0/−2) 1.14 eV below HSE06's conduction-band bottom.", "At a charge of 0, it has 1 P at 1.98 Å and 1 Sr at 2.62 Å, where O had 1 P at 1.53 Å and 1 Sr at 2.44 Å. At a charge of −2, it has 4 Sr at 2.62 to 2.87 Å, 3 O at 2.92 Å and 1 P at 2.97 Å, where O had 1 P at 1.53 Å, 1 Sr at 2.44 Å and 3 O at 2.52 Å, and one P atom has moved 1.3 Å away from the defect's site. At a charge of +2, it has 1 O at 1.73 Å and 1 P at 2.09 Å, where O had 1 P at 1.53 Å, and lies 0.7 Å off the site, and one O atom has moved 0.8 Å towards the defect's site.", "At a charge of +2, DD-RSH-CAM leaves a force of 1.6 eV/Å, net of any in the perfect cell, on an atom, so that state might gain up to some tenths of an eV by relaxing."]}, "run_times": {"this_property": ["Our DFT code, r²SCAN DFPT permittivity and Born charges with their ground state (13 atoms, 108 k-points, further k-points of its own for the field's response): 9 s on 16 vCPUs (AMD EPYC).", "Our DFT code, RPA@r²SCAN dielectric matrix at one q-point with its ground state (13 atoms, 4 k-points, 694 empty bands, 150 eV screening cutoff): 8 s on 16 vCPUs (AMD EPYC).", "Our DFT code, DD-RSH-CAM single point (13 atoms, 36 k-points): 19 s on 16 vCPUs (AMD EPYC).", "Our DFT code, DD-RSH-CAM's screened stand-in single point with band energies (13 atoms, 36 k-points, bands at 3 k-points): 21 s on 16 vCPUs (AMD EPYC).", "Our DFT code, r²SCAN single point (13 atoms, 108 k-points): 6 s on 4 vCPUs (AMD EPYC).", "Our DFT code, HSE06 single point with band energies (13 atoms, 36 k-points, bands at 3 k-points): 30 s on 16 vCPUs (AMD EPYC).", "Our DFT code, r²SCAN single point with band energies (13 atoms, 128 k-points, bands at 4 k-points): 10 s on 4 vCPUs (AMD EPYC).", "Our DFT code, r²SCAN DFPT Γ-point phonons, permittivity and Born charges with their ground state (13 atoms, 108 k-points, further k-points of its own for the field's response): 18 s on 16 vCPUs (AMD EPYC).", "pydefect, finite-size charge corrections, 21 runs: 2 to 3 s each on 4 vCPUs (AMD EPYC), summing to 54 s.", "Its runs, timed or not, include those on the perfect crystal, and the semilocal search for the defect's structures."]}}